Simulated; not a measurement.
{"formula": "MnAlSi", "space_group": "I4mm", "property": "point defect", "of": {"defect": "As on Si's site"}, "method": {"name": "HSE06 supercell at one k-point, with the atoms held where r²SCAN left them after a search in PBEsol, and corrected for its size", "program": "VASP 6.6.1, with our DFT code for the band gap and the permittivities, and pydefect 0.10.1 for the correction", "known_error": "Twenty donors' levels were 0.13 eV from measured ones on average, but the eight deeper than 0.1 eV were 0.3 off and the worst 1.2."}, "notes": ["Charges from +1 to −1 were calculated, in a supercell of 60 atoms whose images lie 9.5 Å apart. There, at one mean-value k-point, away from Γ, VASP relaxed ten defect structures with PBEsol, and then, with r²SCAN, the best at each charge that the defect held. A relaxation stops, often at its first step in the second functional, once it is predicted to gain under 4 meV more in the first or 8 meV in the second, and that gain is counted. One that runs out of steps may have up to 50 meV left. The size correction (after Kumagai and Oba) uses a static permittivity of 37 to 43 by axis.", "Only the nearest neighbours are listed, so longer bonds may be left out.", "The remaining notes are on the crystal's structure and ground state.", "In an intermetallic compound, boride, carbide or silicide of a transition metal, the gap in r²SCAN can be too wide as well as too narrow."], "caution": "Some of these results are doubtful; see the notes after them.", "structure": {"cell": {"a": 2.998, "c": 7.925}, "sites": [["Mn", "2a", 0, 0, 0], ["Al", "2a", 0, 0, 0.3272], ["Si", "2a", 0, 0, 0.6419]], "relaxed_in": "r²SCAN", "starting_structure": "a calculated one from the Alexandria database"}, "values": {"host_band_gap_eV": 2.04, "stable_charges": null, "transition_levels": [{"charges": "+1/0", "above_valence_band_eV": null, "below_conduction_band_eV": null}]}, "ground_state": {"method": "r²SCAN", "program": "our DFT code", "energy_above_hull_meV_per_atom": 30, "magnetic_order": "none"}, "notes_on_the_results": {"notes": ["VASP then ran HSE06 on two of the defect's structures and on the perfect cell, with the atoms held. Those are the states that were stable in r²SCAN or might become so, and the hybrid hasn't tested any other charge. The valence-band top is the perfect cell's highest level, moved by r²SCAN's step from its k-point to the true top, and the gap of 2.0 eV is HSE06's by our DFT code.", "As the Fermi level rises through the gap, the defect's charge seems to go from +1 to 0. (+1/0) isn't settled, and came out 1.17 eV above the valence-band top and 0.87 eV below the conduction-band bottom. No negative state was found to be stable in the gap.", "Counting from the valence-band top, the study from r²SCAN's energies, in the same gap, has (+1/0) at 1.50 eV. Not all of that study's levels are settled.", "At a charge of +1, it has 5 Mn at 2.41 to 2.81 Å and 5 Al at 2.55 to 2.61 Å, where Si had 5 Mn at 2.40 to 2.84 Å and 5 Al at 2.49 to 2.58 Å. At a charge of 0, with one unpaired electron, it has 5 Mn at 2.43 to 2.82 Å and 5 Al at 2.53 to 2.62 Å, where Si had 5 Mn at 2.40 to 2.84 Å and 5 Al at 2.49 to 2.58 Å.", "At a charge of 0 the host's own atoms have taken moments in the hybrid, which the runs without spin lack. That can make it far too stable, so these levels and energies can't be trusted. At a charge of −1 the extra electrons spread widely from each of the search's usual starting structures that settled in PBEsol, whose conduction band lies too low. So four distorted starting structures were relaxed again at a k-point where that band lies 0.06 eV higher. None gave a settled structure with those electrons localised in the gap. A DX centre isn't ruled out.", "The remaining notes are on the crystal's structure and ground state.", "The crystal lies 30 meV per atom above another structure of this formula, one from our own calculations in space group P4/nmm."]}, "run_times": {"this_property": ["Our DFT code, r²SCAN single point (3 atoms, 243 k-points): 5 s on 4 vCPUs (AMD EPYC).", "Our DFT code, HSE06 single point with band energies (3 atoms, 512 k-points, bands at 5 k-points): 7.5 min on 16 vCPUs (AMD EPYC).", "Our DFT code, r²SCAN single point with band energies (3 atoms, 512 k-points, bands at 4 k-points): 5 s on 4 vCPUs (AMD EPYC).", "Our DFT code, r²SCAN DFPT Γ-point phonons, permittivity and Born charges with their ground state (3 atoms, 800 k-points, further k-points of its own for the field's response): 6 s on 16 vCPUs (AMD EPYC).", "pydefect, finite-size charge corrections, 11 runs: 2 to 3 s each on 4 vCPUs (AMD EPYC), summing to 25 s.", "Its runs, timed or not, include those on the perfect crystal, and the semilocal search for the defect's structures."]}}